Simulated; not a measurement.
{"formula": "Pb0.25Ir0.75O2", "space_group": "P4_2/mnm", "property": "random alloy", "of": {"alloy": "Pb1-xIrxO2", "x": 0.75}, "method": {"name": "r²SCAN on a special quasirandom cell of 60 atoms, at 0 K and without the entropy of mixing", "program": "The DFT code, and icet 4.0 for the arrangement", "known_error": "We have no test on such alloys, and in our tests on eight alloys of two metals, the mixing energy missed the measured or fitted one by 17 meV per atom on average, and by 48 in Cu–Au."}, "notes": ["In our tests on metals, r²SCAN made strong magnets' moments 14% too large on average, and gave moments to many that have no magnetic order, which can also shift a mixing energy.", "Without a U, r²SCAN's gap in a compound with moments on an open d shell can be several times too narrow, or missing.", "Spin–orbit coupling is left out, though it is strong on Ir, and can change or remove the moments, and with them the order and any gap.", "The distances are means over each shared site's 6 nearest atoms.", "The formation energy is relative to fcc Ir, fcc Pb and O₂ molecules."], "caution": "Some of these results are doubtful; see the notes after them.", "values": {"mixing_energy_meV_per_atom": 46.5, "interaction_parameter_eV_per_shared_site": 0.744, "formation_energy_eV_per_atom": -0.906, "net_spin_moment_μB_per_atom": 0.02, "mean_sizes_of_spin_moments_in_atomic_spheres_μB": {"Ir": 0.17}, "density_g_per_cm3": 11.01, "volume_Å3_per_atom": 11.46, "volume_above_vegards_law_percent": 0.3, "mean_nearest_neighbour_distances_Å": {"Pb–O": 2.16, "Ir–O": 1.99}}, "structure": {"cell": {"a": 4.609, "c": 3.237}, "sites": [[{"Pb": 0.25, "Ir": 0.75}, "2a", 0, 0, 0], ["O", "4f", 0.3088, 0.3088, 0]], "relaxed_in": "r²SCAN", "starting_structure": "one between the relaxed PbO2 and IrO2, both begun in the structure of PbO2, which is a measured one from the Crystallography Open Database"}, "ground_state": {"method": "r²SCAN", "program": "dft", "energy_above_hull_meV_per_atom": 74}, "notes_on_the_results": {"notes": ["Among measured and predicted phases the hull is of IrO2 (P4_2/mnm), Pb2Ir2O7 (Fd-3m) and solid O2 (C2/m), and lies 27 meV per atom below the end members in this structure, from which the mixing energy is taken.", "The mixing energy takes the end members on the cell's own k-points, and would be 46.6 meV per atom with them on their usual meshes. In our tests on small cells of metals, the k-points left errors of up to 4 meV per atom in the mixing energy.", "Neither end member was found to have moments, and the cell was started with parallel spins on Ir. Another cell, which was started without spin, gave a mixing energy of 47.3 meV per atom, at x = 0.75. No other start was tried, so a lower state may exist.", "Of its spins, 1 of the 6 on Ir ended against the net moment, and 1 of the 6 on Ir had turned over.", "The structure is the supercell's average, in PbO2's symmetry, and the atoms lie up to 0.24 Å from its sites. A learned potential took the relaxation's first steps, and DFT finished it."]}, "run_times": {"this_property": ["r²SCAN single point, 20 runs: from 4 s (6 atoms, 432 k-points) to 25 s (12 atoms, 160 k-points, spin-polarised, light settings) on 4 vCPUs, summing to 3.3 min.", "r²SCAN single point, 5 runs: from 7 s (12 atoms, 192 k-points, spin-polarised, light settings) to 11 min (60 atoms, 168 k-points, spin-polarised) on 16 vCPUs (AMD EPYC), summing to 16 min.", "r²SCAN relaxation, 4 runs (6 atoms): from 8 s (192 k-points, 6 steps) to 16 s (180 k-points, spin-polarised, 7 steps) on 4 vCPUs, summing to 48 s.", "r²SCAN relaxation, 4 runs: from 9 s (6 atoms, 588 k-points, spin-polarised, 5 steps) to 14 min (60 atoms, 60 k-points, spin-polarised, 6 steps) on 16 vCPUs (AMD EPYC), summing to 17 min.", "r²SCAN single point with band energies, 5 runs (6 atoms): from 4 s (504 k-points, bands at 29 k-points) to 13 s (648 k-points, bands at 312 k-points) on 4 vCPUs (AMD EPYC), summing to 38 s.", "r²SCAN single point with density of states (6 atoms, 250 k-points, 2,000-point k-mesh for the density of states): 20 s on 4 vCPUs (AMD EPYC 7R43).", "r²SCAN+SOC single point with density of states (6 atoms, 250 k-points, 2,000-point k-mesh for the density of states): 44 s on 4 vCPUs (AMD EPYC 9R45).", "r²SCAN+SOC single point with band energies (6 atoms, 250 k-points, bands at 12 k-points): 3 s on one H100 GPU.", "The learned potential PET-MAD, first guess at the structure, which DFT may not use (6 atoms): 11 s on 4 vCPUs (AMD EPYC).", "The learned potential PET-OMat, relaxations of the shaken end members, with the choice of their supercell (60 atoms): 46 s on 4 vCPUs (AMD EPYC).", "icet and the learned potential PET-OMat, search for a special quasirandom structure, and its relaxation to start DFT from (60 atoms): 36 s on 4 vCPUs (AMD EPYC).", "Together these used 9.4 vCPU-hours and 3 s of an H100.", "Of these, the runs added for a random alloy's supercell (methods run: r²SCAN, a learned potential) used 9.3 vCPU-hours.", "A calculation may also rest on runs that weren't added for it.", "Its runs, timed or not, include those on its pure end members."]}}